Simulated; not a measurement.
{"formula": "Cu2CdSnTe2Se2", "space_group": "Fmm2", "property": "Seebeck coefficient against doping and temperature", "of": {"carriers": "electrons"}, "method": {"name": "Boltzmann equation at a constant relaxation time, on r²SCAN's bands with spin–orbit coupling and without rVV10", "program": "The DFT code and BoltzTraP2 26.3.1", "known_error": "In our tests on six undoped semimetals at 300 K, it had the wrong sign in four, and missed the measured coefficients by 9 to 177 μV/K. In later tests with the DFT code on ScAs and WSi₂, whose bands overlap by over 1 eV, it had the right signs, and missed their small coefficients by up to 7 μV/K. In our tests on 18 doped crystals with gaps under 1 eV in r²SCAN, it missed 76 measured coefficients by 24 μV/K in the median, and nine in ten by under 100."}, "notes": ["BoltzTraP2 interpolated the bands from 273 k-points that symmetry leaves distinct, and misses further points near the edges by about 2 meV.", "Each mass is that of one parabolic band with as many electrons and the same conductivity or Seebeck coefficient. Those are of the electrons alone, and count the undoped crystal's own among them.", "The values without an axis are for grains of all orientations side by side.", "While one sign of carrier conducts, the coefficient depends on how the relaxation time changes with energy, and not on its length. The second set of values has scattering in proportion to the density of states, which in doped crystals missed measurements by more, nearly always falling short, and sometimes had the wrong sign. Among undoped semimetals it had the measured sign in CoSi, NbP, NbAs, TaAs and ScAs, but on r²SCAN's bands not in Fe₂VAl.", "Doping only moves the Fermi level in the static crystal's bands, which is crude at 10²¹ per cm³. Phonon drag and polarons are left out, and whether the crystal can be so doped or so heated isn't calculated.", "The remaining notes are on the crystal's structure and ground state.", "r²SCAN+rVV10 puts Cu's and Ag's filled d levels too high, so such a compound's gap is typically 0.6 to 1.1 eV too narrow, and can close."], "caution": "Some of these results are doubtful; see the notes after them.", "structure": {"cell": {"a": 8.509, "b": 8.541, "c": 11.839}, "sites": [["Cu", "8b", 0.25, 0.25, 0], ["Cd", "4a", 0, 0, 0.2267], ["Sn", "4a", 0, 0, 0.7333], ["Te", "8c", 0, 0.2505, 0.881], ["Se", "8d", 0.242, 0, 0.5982]], "relaxed_in": "r²SCAN+rVV10", "starting_structure": "a calculated one from the Open Quantum Materials Database"}, "values": {"net_doping_per_cm3": [1e+18, 1e+19, 1e+20, 1e+21], "seebeck_coefficient_microvolt_per_K": {"300 K": [-24, -73, -43, null], "600 K": [-37, -60, -83, null], "900 K": [-34, -47, -99, null]}, "seebeck_coefficient_with_scattering_by_density_of_states_microvolt_per_K": {"300 K": [-81, -70, -10, null], "600 K": [-82, -77, -26, null], "900 K": [-75, -72, -40, null]}, "seebeck_coefficient_by_axis_microvolt_per_K": {"a": {"300 K": [20, -50, -44, null], "600 K": [7, -23, -84, null], "900 K": [7, -8, -93, null]}, "b": {"300 K": [-85, -95, -41, null], "600 K": [-99, -106, -81, null], "900 K": [-92, -98, -109, null]}, "c": {"300 K": [-20, -75, -44, null], "600 K": [-35, -59, -83, null], "900 K": [-35, -47, -97, null]}}, "conductivity_over_relaxation_time_1e18_per_ohm_m_s": {"300 K": [1.5, 1.8, 9.9, null], "600 K": [3.4, 3.6, 9.5, null], "900 K": [5.9, 6.1, 9.7, null]}, "conductivity_over_relaxation_time_by_axis_1e18_per_ohm_m_s": {"a": {"300 K": [1.8, 2.0, 11, null], "600 K": [4.1, 4.2, 10, null], "900 K": [7.3, 7.3, 11, null]}, "b": {"300 K": [1.4, 1.9, 10, null], "600 K": [3.0, 3.4, 9.8, null], "900 K": [5.2, 5.5, 9.8, null]}, "c": {"300 K": [1.2, 1.5, 8.9, null], "600 K": [3.0, 3.1, 8.5, null], "900 K": [5.2, 5.4, 8.6, null]}}, "undoped_seebeck_coefficient_microvolt_per_K": {"300 K": -18, "600 K": -35, "900 K": -33}, "undoped_seebeck_coefficient_with_scattering_by_density_of_states_microvolt_per_K": {"300 K": -82, "600 K": -82, "900 K": -75}, "undoped_seebeck_coefficient_by_axis_microvolt_per_K": {"a": {"300 K": 28, "600 K": 10, "900 K": 9}, "b": {"300 K": -83, "600 K": -98, "900 K": -91}, "c": {"300 K": -12, "600 K": -32, "900 K": -33}}, "undoped_conductivity_over_relaxation_time_1e18_per_ohm_m_s": {"300 K": 1.5, "600 K": 3.4, "900 K": 5.9}, "undoped_conductivity_over_relaxation_time_by_axis_1e18_per_ohm_m_s": {"a": {"300 K": 1.8, "600 K": 4.1, "900 K": 7.3}, "b": {"300 K": 1.4, "600 K": 3.0, "900 K": 5.2}, "c": {"300 K": 1.2, "600 K": 2.9, "900 K": 5.2}}, "undoped_carriers_of_each_sign_per_cm3": {"300 K": 7.9e+18, "600 K": 2.1e+19, "900 K": 4.4e+19}, "fermi_level_above_the_conduction_band_bottom_eV": {"300 K": [0.05, 0.08, 0.26, null], "600 K": [0.08, 0.1, 0.25, null], "900 K": [0.11, 0.12, 0.23, null]}, "conductivity_mass_in_electron_masses": {"300 K": [0.23, 0.23, 0.28, null], "600 K": [0.25, 0.25, 0.3, null], "900 K": [0.29, 0.3, 0.33, null]}, "seebeck_mass_in_electron_masses": {"300 K": [0.25, 0.26, 0.31, null], "600 K": [0.28, 0.29, 0.33, null], "900 K": [0.32, 0.32, 0.36, null]}, "highest_power_factor_over_relaxation_time_1e10_W_per_m_K2_s": {"300 K": 2.2, "600 K": 6.8, "900 K": 14}, "doping_at_that_power_factor_per_cm3": {"300 K": 4e+19, "600 K": 6e+20, "900 K": 5e+20}, "seebeck_coefficient_at_that_power_factor_microvolt_per_K": {"300 K": -73, "600 K": -46, "900 K": -72}, "overlap_of_these_bands_eV": 0.05}, "ground_state": {"method": "r²SCAN+rVV10", "program": "dft", "energy_above_hull_meV_per_atom": 32, "magnetic_order": "none"}, "notes_on_the_results": {"notes": ["The undoped crystal's own electrons and holes change the coefficient by 10 μV/K or more up to 10¹⁹ per cm³ at 300 K, up to 10¹⁹ at 600 K and up to 10²⁰ at 900 K, and the second set's often at heavier doping and lower temperature too. Those values hang on the overlap, and on giving electrons and holes the same relaxation time. r²SCAN can close a real gap. HSE06 gives these bands a gap of 0.39 eV.", "The bands have an overlap of 0.05 eV, against a gap or overlap of under 0.05 eV without spin–orbit coupling. A narrow gap or an overlap can change much with the method, and these results with it.", "Within 0.3 eV of their bottom, the conduction bands have minima at the zone-boundary point k = (1, 0, 0) (one valley) and at Γ (one valley, 0.07 eV higher). Here k is in the reciprocal axes of the conventional cell. Valleys with a barrier of under 15 meV between them count as one.", "If the real crystal has a gap, even HSE06 may leave it too narrow or closed, since the structure was relaxed without one, which can move the bonds that set it.", "The undoped values hang on the overlap, and the coefficient above all on the assumption that electrons and holes have the same relaxation time.", "A null Seebeck coefficient at one doping is where the Fermi level would lie over 0.5 eV beyond the overlap, which wasn't calculated.", "The highest power factor is sought among the dopings of 10¹⁷ to 10²¹ per cm³ that give the coefficient the carriers' own sign, and leave the Fermi level within 0.5 eV of the overlap. At 600 K it is still rising at one of those limits. At 300, 600 and 900 K its coefficient is under 100 μV/K in size, so the carriers' own conduction of heat would leave a poor thermoelectric."]}, "run_times": {"this_property": ["r²SCAN single point, 2 runs (8 atoms): 23 s (4×4×4 k-mesh) and 77 s (432 k-points) on 4 vCPUs (AMD EPYC).", "r²SCAN single point with band energies, 2 runs (8 atoms, 200 k-points): 20 s (bands at 194 k-points) and 41 s (bands at 552 k-points) on 16 vCPUs (AMD EPYC).", "r²SCAN single point with band energies (8 atoms, 200 k-points, bands at 15 k-points): 30 s on 4 vCPUs (AMD EPYC).", "r²SCAN+SOC single point with band energies, 4 runs (8 atoms, 245 k-points): from 39 s (bands at 33 k-points) to 89 s (bands at 112 k-points) on 16 vCPUs (AMD EPYC), summing to 4.1 min.", "BoltzTraP2, band interpolation and Boltzmann transport (8 atoms, 10 bands, 273 irreducible k-points): 14 s on 4 vCPUs (AMD EPYC).", "BoltzTraP2, band interpolation and search for valleys (8 atoms, 10 bands, 273 irreducible k-points): 13 s on 4 vCPUs (AMD EPYC).", "Together these used 92 vCPU-minutes."]}}